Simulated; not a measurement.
{"formula": "Sr2Rh2Zn", "space_group": "Immm", "property": "Bader charges", "method": {"name": "r²SCAN, with Bader's analysis of the density", "program": "our DFT code", "known_error": "In our tests on over 100 crystals, our DFT code's and VASP's mean charges of an element differed by 0.01 e in the median, and by about 0.3 e at most, in perchlorates, where our DFT code's match a calculation with all the electrons."}, "notes": ["A Bader charge is not an oxidation state: in a salt it's usually smaller, and in an alloy it also counts how the atoms share the space.", "Our own script averages the atoms' charges, and gives any maximum of the density on a bond between two like atoms of a non-metal or metalloid to those atoms.", "Electrons between the atoms, as in an electride, count as an atom's unless the density has a maximum there."], "structure": {"cell": {"a": 4.175, "b": 5.819, "c": 9.228}, "sites": [["Sr", "4i", 0, 0, 0.3007], ["Rh", "4g", 0, 0.2558, 0], ["Zn", "2b", 0, 0.5, 0.5]], "relaxed_in": "r²SCAN", "starting_structure": "a calculated one, made by putting other elements into a structure from the Materials Project or the Crystallography Open Database and relaxing it with the learned potential PET-OMat"}, "values": {"mean_charges_e": {"Sr": 1.25, "Rh": -1.2, "Zn": -0.1}, "mean_basin_volumes_Å3": {"Sr": 19.3, "Rh": 27.0, "Zn": 19.4}}, "ground_state": {"method": "r²SCAN", "program": "our DFT code", "energy_above_hull_meV_per_atom": 0, "magnetic_order": "none"}, "run_times": {"this_property": ["Our DFT code, r²SCAN single point with Bader charges (5 atoms, 864 k-points): 23 s on 4 vCPUs (AMD EPYC)."]}}